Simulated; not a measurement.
{"formula": "BiSiTe3", "space_group": "R-3", "property": "point defect", "of": {"defect": "Br on Te's site"}, "method": {"name": "HSE06 supercell at one k-point, with the atoms held where r²SCAN+rVV10 left them after a search in PBEsol, and corrected for its size", "program": "VASP 6.6.1, with our DFT code for the band gap and the permittivities, and pydefect 0.10.1 for the correction"}, "notes": ["Charges from +1 to −1 were calculated, in a supercell of 50 atoms whose images lie 11.1 Å apart. There, at one mean-value k-point, away from Γ, VASP relaxed ten defect structures with PBEsol, and then, with r²SCAN+rVV10, the best at each charge that the defect held. A relaxation stops, often at its first step in the second functional, once it is predicted to gain under 4 meV more in the first or 8 meV in the second, and that gain is counted. One that runs out of steps may have up to 50 meV left. The size correction (after Kumagai and Oba) uses a static permittivity of 10 to 33 by axis.", "Only the nearest neighbours are listed, so longer bonds may be left out.", "The remaining notes are on the crystal's structure and ground state.", "The ground state's two gaps alone don't show whether spin–orbit coupling has inverted the bands.", "Without spin–orbit coupling, the gap in r²SCAN+rVV10 of a compound of Pb, Bi or Po can be far wider than the real one, as it is in PbTe and Bi₂Te₃.", "With spin–orbit coupling a gap in r²SCAN+rVV10 is usually too narrow, unless the bands are inverted, so it needn't be nearer the real one than the gap without."], "structure": {"cell": {"a": 7.302, "c": 21.84}, "sites": [["Bi", "6c", 0, 0, 0.1671], ["Si", "6c", 0, 0, 0.4471], ["Te", "18f", 0.002, 0.3272, 0.591]], "relaxed_in": "r²SCAN+rVV10", "starting_structure": "a calculated one from the Open Quantum Materials Database"}, "values": {"host_band_gap_eV": 1.24, "stable_charges": [1, -1], "further_charges_may_be_stable": true, "transition_levels": [{"charges": "+1/-1", "above_valence_band_eV": 1.09, "below_conduction_band_eV": 0.15}]}, "ground_state": {"method": "r²SCAN+rVV10", "program": "our DFT code", "energy_above_hull_meV_per_atom": 0, "magnetic_order": "none"}, "notes_on_the_results": {"notes": ["VASP then ran HSE06 on four of the defect's structures and on the perfect cell, with the atoms held. Those are the states that were stable in r²SCAN or might become so, and the hybrid hasn't tested any other charge. The valence-band top is the perfect cell's highest level, moved by r²SCAN's step from its k-point to the true top, and the gap of 1.2 eV is HSE06's by our DFT code. These values leave out spin–orbit coupling, which narrows the ground state's gap by 0.73 eV.", "As the Fermi level rises through the gap, the defect's charge goes from +1 to −1. (+1/−1) lies 1.09 eV above the valence-band top and 0.15 eV below the conduction-band bottom. It takes more than one electron at once, but there the charge 0 lies 0.01 eV higher, so near that a negative U isn't shown.", "Counting from the valence-band top, the study from r²SCAN+rVV10's energies, in the same gap, has (+1/0) at 0.97 eV; (0/−1) at 1.08 eV. That study's energy at a charge of 0 isn't plain r²SCAN's, whose self-interaction tends to spread a carrier. The trapped electron's energy is taken from its orbital, as calculated in the same structure without that carrier. Not all of that study's levels are settled.", "At a charge of +1, it has 1 Si at 2.33 Å, where Te had 1 Si at 2.52 Å, and lies 0.3 Å off the site. At a charge of −1, it has 2 Bi at 2.91 to 3.00 Å and 1 Si at 3.02 Å, where Te had 1 Si at 2.52 Å and 1 Bi at 3.17 Å, and lies 0.7 Å off the site, and 2 Si atoms have moved 0.7 to 0.8 Å off their sites."], "on_the_method": {"known_error": "Twenty donors' levels were 0.13 eV from measured ones on average, but the eight deeper than 0.1 eV were 0.3 off and the worst 1.2."}}, "run_times": {"this_property": ["Our DFT code, r²SCAN single point, 2 runs (10 atoms): 7 s (32 k-points) and 12 s (5×5×5 k-mesh) on 4 vCPUs (AMD EPYC).", "Our DFT code, r²SCAN single point with band energies, 3 runs (10 atoms): from 7 s (32 k-points, bands at 4 k-points) to 21 s (32 k-points, bands at 51 k-points) on 4 vCPUs (AMD EPYC), summing to 38 s.", "Our DFT code, HSE06 single point with band energies (10 atoms, 4×4×4 k-mesh, bands at 2 k-points): 1.7 min on 16 vCPUs (AMD EPYC).", "Our DFT code, r²SCAN DFPT Γ-point phonons, permittivity and Born charges with their ground state (10 atoms, 81 k-points, further k-points of its own for the field's response): 97 s on 16 vCPUs (AMD EPYC).", "pydefect, finite-size charge corrections, 27 runs: 2 to 4 s each on 4 vCPUs (AMD EPYC), summing to 70 s.", "Its runs, timed or not, include those on the perfect crystal, and the semilocal search for the defect's structures."]}}